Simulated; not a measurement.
{"material": "amorphous Sb₃₀Se₇₀", "family": "infrared chalcogenide glasses", "design": {"base": "Se", "second": "Sb", "second_percent": 30, "third": null, "third_percent": 0, "fourth": null, "fourth_percent": 0}, "nominal_atomic_percent": {"Sb": 30.0, "Se": 70.0}, "method": "A learned potential (a NEP) made 4 melts of about 100 atoms at 1400 K. The DFT code then cooled them on r²SCAN+rVV10's own forces, from 1200 to 300 K at 14 K/ps under 0.3 GPa, at Γ, with large-core PAW datasets, a cutoff of 300 eV, a smearing of 0.15 eV, steps of 10 fs and a loose convergence of the electrons. It then relaxed the atoms and the volume at 0 K, with its usual datasets. The load was chosen to bring six trial glasses near their measured densities when a learned potential cooled them. So fast a quench leaves more disorder than a real glass has, and the composition may really crystallise or unmix. The DFT code calculated the cells in r²SCAN+rVV10 at Γ, without spin. A cell counts as relaxed if no force is over 0.15 eV/Å. A learned potential proposes how the ions follow a strain or a field, and directions in which it slides are pinned. That can leave one cell's modulus a fifth too high. The moduli are Voigt's averages, an upper bound. Neighbours are counted within 0.4 Å of the sum of their covalent radii but not across four-membered rings, and their means are over the atoms. The mean bond length averages each kind of bond's median. The formation energy is from the elements' crystals, in the same build and at the same cutoff but on their own k-meshes, with no correction. The electrons' responses are plain r²SCAN's. ε∞ and the Born charges are by perturbation theory, on a shifted 2×2×2 mesh. The spectrum is the DFT code's, of independent electrons on a 2×2×2 mesh, with the empty bands raised by HSE06's shift. Tauc's line is fitted where α is 100,000 to 400,000 per cm. The index is at 1550 nm, from that spectrum alone. The index leaves out the defects' absorption, below the Tauc gap or under 0.25 eV in r²SCAN. From that cut up to the foot of the range of Tauc's fit, or to 0.2 eV above the cut if that is higher, ε₂ is capped by a curve of Tauc's form, (1 − cut/E)², which is scaled to meet the spectrum there, so that ε₂ falls to zero with no step. That shape is a choice. The index's standard error holds the cut and the cap still. A nearly gapless cell's index can be a fifth from the others'. In plain r²SCAN the mean gap of the cells is 1.25 eV at Γ, but 1.18 eV on the spectrum's mesh, so a gap at Γ can overstate a cell's band gap.", "check_against_measurements": "None of these values has been checked against measurements.", "density_g_per_cm3": {"mean": 4.871, "standard_error": 0.026, "cells": 4}, "youngs_modulus_gpa": null, "refractive_index": {"mean": 3.024, "standard_error": 0.03, "cells": 4}, "static_dielectric_constant": {"mean": 18.88, "standard_error": 1.426, "cells": 4}, "tauc_gap_ev": {"mean": 1.454, "standard_error": 0.048, "cells": 4}, "mean_coordination": {"mean": 2.375, "standard_error": 0.015, "cells": 4}, "mean_bond_length_angstrom": {"mean": 2.571, "standard_error": 0.002, "cells": 4}, "formation_energy_ev_per_atom": {"mean": -0.11, "standard_error": 0.003, "cells": 4}, "reuss_lower_bound_on_youngs_modulus_gpa": null, "neighbours": {"Sb": {"Se": {"number": 3.125, "median_distance_angstrom": 2.626}}, "Se": {"Sb": {"number": 1.339, "median_distance_angstrom": 2.626}, "Se": {"number": 0.714, "median_distance_angstrom": 2.364}}}, "spectrum": {"note": "Near and below the gap it includes the defect states that so fast a quench leaves. There one cell's transition can dominate, and so coarse a mesh can exaggerate it.", "photon_energy_ev": [0.5, 1.0, 1.5, 2.0, 2.5, 3.0, 3.5, 4.0, 4.5], "epsilon_2": [0.0, 0.0, 0.039, 3.133, 7.175, 10.33, 11.819, 12.056, 11.07]}, "each_cells_hse06_gap_between_levels_at_gamma_ev": [1.593, 1.657, 1.696, 1.78], "hse06_shift_of_the_spectrum_ev": 0.445, "each_cells_refractive_index": [2.992, 3.025, 3.108, 2.971], "notes_on_the_results": {"why_null": "Values of youngs_modulus_gpa and reuss_lower_bound_on_youngs_modulus_gpa that aren't known to be sound are left out.", "remarks": ["Cell 2 gave no elastic constants. They came out unstable, which this method's noise can cause.", "HSE06's highest filled and lowest empty levels at Γ may be a defect's.", "HSE06's shift is how much further apart it puts the six levels on each side of the gap, on average, than r²SCAN does.", "Tauc's line is fitted to the cells' mean r²SCAN spectrum of independent electrons, raised by HSE06's shift, where α is 100,000 to 400,000 cm⁻¹.", "The cells that have a spectrum have a mean density of 4.871 g/cm³.", "The index depends on the place and the shape of its cut. With a linear ramp from 0.2 eV below the cut to 0.2 eV above it, in place of the cap, it would be 3.024."]}, "run_times": ["melt and quench on a learned NEP in LAMMPS, and an anneal on PET-MAD-S 1.6, of which only 4 hot melts are used here, 6 runs (100 atoms): 707 to 848 s each on 4 vCPUs (AMD EPYC, Intel Xeon).", "r²SCAN+rVV10 dynamics in the DFT code, for one of a quench's four stages, 16 runs (100 atoms): 2,454 to 7,213 s each on 16 vCPUs (AMD EPYC, Intel Xeon).", "r²SCAN+rVV10 relaxation, 4 runs (100 atoms): 221 to 397 s each on 8 vCPUs (AMD EPYC, Intel Xeon).", "r²SCAN+rVV10 elastic constants in the DFT code, with the ions' moves proposed by the learned potential PET-MAD-S 1.6, 3 runs (100 atoms): 331 to 672 s each on 16 vCPUs (AMD EPYC, Intel Xeon).", "r²SCAN optical spectrum and HSE06 levels in the DFT code, 4 runs (100 atoms): 197 to 594 s each on 16 vCPUs (Intel Xeon).", "elastic constants in the DFT code, with no result: 286 s on 16 vCPUs (AMD EPYC).", "r²SCAN response to a field in the DFT code, 4 runs (100 atoms): 427 to 2,015 s each on 16 vCPUs (AMD EPYC, Intel Xeon).", "r²SCAN+rVV10 force constants in the DFT code, along moves proposed by the learned potential PET-MAD-S 1.6, 4 runs (100 atoms): 159 to 398 s each on 16 vCPUs (AMD EPYC, Intel Xeon)."]}